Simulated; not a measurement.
{"formula": "ZrOS", "space_group": "P2_13", "property": "lattice thermal conductivity", "of": {"temperature_K": 600}, "method": {"name": "the phonons' Boltzmann equation with three-phonon, four-phonon and isotope scattering, and wave-like tunnelling between branches, on forces from r²SCAN", "program": "The DFT code, phono3py 4.13 and FourPhonon 1.3, with our own scripts for the force constants", "known_error": "In our test of r²SCAN near 300 K on 44 crystals that are bonded in three dimensions, it lay typically 13% above single crystals' measured values and 50% above polycrystals', and one in ten was off by a factor of 2."}, "notes": ["The conductivity is a mean over directions, for the perfect lattice as it is at 0 K, whether or not that survives to this temperature.", "The force constants were fitted to the forces in 90 randomly displaced supercells, with Born charges found by perturbation theory with r²SCAN.", "The strongest bonds set the cubic forces' share, which says little of a loosely held atom.", "The carriers' medians are weighted by the heat that each mode carries, and that of the free path needn't be the product of the other two. These medians follow whichever modes still carry the heat, so more scattering can raise them.", "Branches are counted from the lowest at each wavevector.", "The phonons' mesh has 729 wavevectors, and a listed mode's share of the heat is that of all its equivalent wavevectors together. The modes nearest Γ also stand for the longer waves that the mesh misses, so their shares, and those of the lowest frequencies, depend on the mesh.", "Tunnelling between branches is in the conductivity, and is left out of the shares of the heat and of the medians.", "The grains' walls are taken to scatter every phonon.", "Wavevectors q are in the reciprocal axes of the conventional cell.", "The remaining notes are on the crystal's structure and ground state.", "The gap in r²SCAN is typically 20 to 30% too narrow, by our tests."], "values": {"conductivity_W_per_m_K": 4.4, "isotopically_pure_conductivity_W_per_m_K": 4.5, "conductivity_in_100_nm_grains_W_per_m_K": 3.5, "frequency_below_which_heat_is_carried_in_100_nm_grains_cm-1": {"50%": 91, "90%": 219}, "percent_of_heat_by_the_lowest_three_branches_in_100_nm_grains": 64, "lattice_thermal_diffusivity_mm2_per_s": 1.8, "isochoric_heat_capacity_MJ_per_m3_K": 2.52, "heat_carriers": {"median_free_path_nm": 15, "median_speed_km_per_s": 3.0, "median_lifetime_ps": 5.1, "percent_of_heat_capacity_that_carries_half_the_heat": 1.6}, "frequency_below_which_heat_is_carried_cm-1": {"50%": 80, "90%": 204}, "percent_of_heat_by_frequency_cm-1": {"0 to 50": 25, "50 to 100": 38, "100 to 150": 14, "150 to 200": 12, "200 to 250": 5, "250 to 300": 3, "over 300": 3}, "percent_of_heat_by_branch": {"1": 25, "2": 22, "3": 24, "4": 4, "5": 2, "6": 2, "7 to 36": 21}, "modes_that_carry_the_most_heat": [{"branch": 3, "at": "q = (1/9, 0, 0)", "equivalent_wavevectors": 6, "frequency_cm-1": 42, "speed_km_per_s": 6.4, "lifetime_ps": 21, "percent_of_heat": 6.8}, {"branch": 3, "at": "q = (1/9, 1/9, 0)", "equivalent_wavevectors": 12, "frequency_cm-1": 60, "speed_km_per_s": 6.3, "lifetime_ps": 9.0, "percent_of_heat": 5.0}, {"branch": 1, "at": "q = (1/9, 1/9, 0)", "equivalent_wavevectors": 12, "frequency_cm-1": 30, "speed_km_per_s": 3.2, "lifetime_ps": 28, "percent_of_heat": 4.0}, {"branch": 2, "at": "q = (1/9, 0, 0)", "equivalent_wavevectors": 6, "frequency_cm-1": 23, "speed_km_per_s": 3.5, "lifetime_ps": 30, "percent_of_heat": 3.0}, {"branch": 1, "at": "q = (1/9, 0, 0)", "equivalent_wavevectors": 6, "frequency_cm-1": 22, "speed_km_per_s": 3.4, "lifetime_ps": 29, "percent_of_heat": 2.8}, {"branch": 3, "at": "q = (2/9, 1/9, 1/9)", "equivalent_wavevectors": 24, "frequency_cm-1": 100, "speed_km_per_s": 5.3, "lifetime_ps": 4.1, "percent_of_heat": 2.4}, {"branch": 3, "at": "q = (1/9, 1/9, 1/9)", "equivalent_wavevectors": 8, "frequency_cm-1": 74, "speed_km_per_s": 6.3, "lifetime_ps": 6.7, "percent_of_heat": 2.2}, {"branch": 2, "at": "q = (1/9, 1/9, 0)", "equivalent_wavevectors": 12, "frequency_cm-1": 32, "speed_km_per_s": 3.5, "lifetime_ps": 12, "percent_of_heat": 2.1}], "heat_capacity_weighted_anharmonic_linewidth_percent_of_frequency": 1.8, "cubic_forces_at_classical_thermal_displacements_percent_of_harmonic": 19, "four_phonon_percent_of_heat_carrying_phonons_scattering": 6, "tunnelling_percent_of_conductivity": 6}, "structure": {"cell": {"a": 5.723}, "sites": [["Zr", "4a", 0.3213, 0.3213, 0.3213], ["O", "4a", 0.905, 0.905, 0.905], ["S", "4a", 0.5821, 0.5821, 0.5821]], "relaxed_in": "r²SCAN", "starting_structure": "a measured one from the Crystallography Open Database"}, "ground_state": {"method": "r²SCAN", "program": "dft", "energy_above_hull_meV_per_atom": 0, "magnetic_order": "none"}, "notes_on_the_results": {"notes": ["The conductivity would be 6% higher without four-phonon scattering, and 1% higher in the relaxation-time approximation.", "Our own correction for the longest sound waves, which phono3py's mesh samples poorly, gives 10% of the conductivity.", "Tunnelling isn't calculated again for the mean values without four-phonon scattering, with one isotope of each element and in grains, but is held at 0.29 W/(m K).", "By the fitted force constants, the lowest optical mode at Γ is 142 cm⁻¹, with 92% of its kinetic energy on Zr; and the lowest mode of the waves that double the cell, at X, is 90 cm⁻¹, moving the atoms mostly across the wavevector, with 74% of its kinetic energy on Zr and 17% on S.", "A separate calculation of its harmonic spectrum, by frozen waves, found no imaginary mode at its own wavevectors.", "The remaining notes are on the crystal's structure and ground state.", "An estimate puts this formula's other structure higher. It rests on a stored DFT result in the DFT code's r²SCAN+rVV10, shifted by a fit to the scale of the DFT code's r²SCAN. Only the shift depends on a structure that a learned potential relaxed."]}, "run_times": {"this_property": ["Drawing of randomly displaced supercells: 2 s on 4 vCPUs (AMD EPYC).", "r²SCAN single point, 48 runs: from 12 s (36 atoms, 6 k-points) to 30 s (48 atoms, 6 k-points) on 4 vCPUs (AMD EPYC), summing to 16 min.", "r²SCAN single point, 46 runs: from 8 s (60 atoms, 6 k-points) to 21 s (60 atoms, 9 k-points) on 16 vCPUs (AMD EPYC), summing to 8.7 min.", "r²SCAN DFPT permittivity and Born charges with their ground state (12 atoms, 54 k-points, further k-points of its own for the field's response): 19 s on 4 vCPUs (AMD EPYC).", "phono3py and FourPhonon, phonon Boltzmann transport with three-phonon scattering and randomly sampled four-phonon processes, after a fit of force constants to given forces (12 atoms, 729 three-phonon q-points): 94 s on 16 vCPUs (Intel Xeon).", "Together these used 3.8 vCPU-hours."]}}